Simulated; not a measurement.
{"formula": "TiCu2", "space_group": "Cmcm", "property": "surface energy and work function", "of": {"face": "(0 0 1)", "termination": "TiCu2, with TiCu2 at 2.19 Å beneath it as cut"}, "method": {"name": "r²SCAN on a slab", "program": "dft", "known_error": "In our r²SCAN tests on four faces of Fe and Ni, work functions were 0.25 to 1.0 eV too low, and Fe's mean surface energy matched measurement; other magnets' are untested."}, "notes": ["The slab was started in the crystal's magnetic order, and no other was tried at the face.", "The surface stress is rough: in our test on one face of a metal, it went from 0.8 to 1.9 N/m with the mesh and the thickness.", "The moments are sizes, for each element's outermost atoms, however deep those lie. Each is within a sphere whose radius is about 0.4 of its atom's shortest bond, so a change in that bond at the face changes the value by that alone.", "The cut breaks 22.2 Cu–Cu (2.57 to 2.77 Å), 22.2 Ti–Cu (2.63 Å) and 5.6 Ti–Ti (2.87 Å) bonds per nm², for the two new faces together.", "The slab is bare and stoichiometric. A learned potential (PET-OMat) chose its cut and starting positions, from which r²SCAN relaxed it. A reconstruction may have been missed, and no other thickness was tried.", "The remaining notes are on the crystal's structure and ground state.", "r²SCAN can give a metal moments that are too large, or that the real one lacks, and can choose the wrong order."], "values": {"surface_energy_J_per_m2": 1.81, "work_function_eV": 4.58, "tensile_surface_stress_averaged_over_directions_N_per_m": 2.4, "outer_atoms_move_out_from_slab_middle_A": {"Ti": 0.03, "Cu": -0.06}, "moment_within_spheres_of_topmost_atoms_μB": {"Ti": 0.69}, "their_moment_within_spheres_in_the_crystal_μB": {"Ti": 0.56}}, "structure": {"cell": {"a": 7.946, "b": 4.527, "c": 4.371}, "sites": [["Ti", "4c", 0, 0.2054, 0.25], ["Cu", "8g", 0.1729, 0.6875, 0.25]], "relaxed_in": "r²SCAN", "starting_structure": "a calculated one from the Materials Project", "slab": {"atoms": 36, "thickness_A": 13.1, "surface_cell": {"a": 4.53, "b": 7.95, "gamma": 90.0}}}, "ground_state": {"method": "r²SCAN", "program": "dft", "energy_above_hull_meV_per_atom": 0, "magnetic_order": "antiferromagnetic"}, "run_times": {"this_property": ["The learned potential PET-OMat, first guess at the structure, which DFT may not use (12 atoms): 10 s on 4 vCPUs (Intel Xeon).", "The learned potential PET-OMat, screening and relaxations of candidate slabs, 3 runs (at most 96 atoms): from 37 s (1 face) to 2.5 min (12 faces) on 16 vCPUs (Intel Xeon), summing to 4.0 min.", "r²SCAN relaxation in a fixed cell, 3 runs (spin-polarised, cell with vacuum, 4 steps): from 4.0 min (24 atoms, 72 k-points) to 12 min (36 atoms, 36 k-points) on 16 vCPUs, summing to 23 min.", "r²SCAN single point, 6 runs (spin-polarised): from 41 s (12 atoms, 1,260 k-points) to 8.5 min (36 atoms, 78 k-points, cell with vacuum) on 16 vCPUs, summing to 17 min.", "Together these used 12 vCPU-hours.", "These runs were for 3 cuts of its faces together."]}}